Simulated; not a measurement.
{"formula": "CoPSe", "space_group": "Pbca", "property": "effective masses", "method": {"name": "r²SCAN without spin–orbit coupling or phonons, as the bare bands' conductivity masses, averaged over each edge's carriers at 300 K", "program": "The DFT code and BoltzTraP2 26.3.1", "known_error": "We have no test on the edges of a gap that may lie between d levels, whose masses depend strongly on the functional."}, "notes": ["A carrier's mass is the harmonic mean over directions.", "The distance to the next band is the least at one k-point, among the states within 0.1 eV of the edge.", "Coordinates of k are in the reciprocal axes of the conventional cell."], "caution": "Some of these results are doubtful; see the notes after them.", "values": {"electron_mass_mₑ": 1.3, "electron_masses_by_direction_mₑ": {"along b": 0.79, "along c": 1.9, "along a": 2.0}, "electron_density_of_states_mass_mₑ": 1.6, "effective_density_of_conduction_states_at_300_K_per_cm3": 5e+19, "conduction_bottom_at": "Γ", "distance_to_the_next_conduction_band_eV": 0.1, "hole_mass_mₑ": 0.64, "hole_masses_by_direction_mₑ": {"along b": 0.39, "along c": 0.86, "along a": 1.1}, "hole_density_of_states_mass_mₑ": 1.6, "effective_density_of_valence_states_at_300_K_per_cm3": 4.9e+19, "valence_top_at": "near k = (0, 0.34, 0.23)", "distance_to_the_next_valence_band_eV": 0.05}, "structure": {"cell": {"a": 5.577, "b": 5.659, "c": 11.191}, "sites": [["Co", "8c", 0.0135, 0.1787, 0.1198], ["P", "8c", 0.1264, 0.6807, 0.5648], ["Se", "8c", 0.1184, 0.0703, 0.3237]], "relaxed_in": "r²SCAN", "starting_structure": "a calculated one from the Materials Project"}, "ground_state": {"method": "r²SCAN", "program": "dft", "energy_above_hull_meV_per_atom": 0, "magnetic_order": "none"}, "notes_on_the_results": {"notes": ["The gap of these bands, 0.86 eV, is well under HSE06's with spin–orbit coupling, 1.47, but HSE06 can overstate the gaps of such compounds, so either may be the nearer.", "The remaining notes are on the crystal's structure and ground state.", "At its size, the gap in r²SCAN is typically 20 to 40% too narrow, by our tests, and can be under half the real one."]}, "run_times": {"this_property": ["r²SCAN single point with band energies, 6 runs (24 atoms, 64 k-points): from 10 s (bands at 36 k-points) to 46 s (bands at 320 k-points) on 16 vCPUs (AMD EPYC), summing to 3.5 min.", "r²SCAN single point with band energies (24 atoms, 64 k-points, bands at 1 k-point): 21 s on 4 vCPUs (AMD EPYC).", "BoltzTraP2, band interpolation and Boltzmann transport (24 atoms, 10 bands, 694 irreducible k-points): 13 s on 4 vCPUs (Intel Xeon).", "Together these used 58 vCPU-minutes."]}}